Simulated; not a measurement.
{"material": "amorphous SiO₂/largely crystalline HfO₂ with an oxide layer of 50% Ra and 50% Zr, at 10.9×10¹⁴ cations/cm²", "family": "thinner and thicker dipole layers between amorphous silica and largely crystalline hafnia", "design": {"dopant": "Ra", "codopant": "Zr", "share": 50, "cations": 12}, "added_cations_1e14_per_cm2": {"Ra": 5.44, "Zr": 5.44}, "method": "Learned potentials made this structure. NEP89 quenched the two films, and PET-MAD relaxed them, and then, with every mass set to 25 u, melted the middle of the stack at 5000 K, held it at 3200 K for 4.5 ps, cooled it to 1400 K in 9 ps and then to 100 K, and relaxed it. r²SCAN at 500 eV (PAW, Γ point, dipole correction) then relaxed it for up to 12 steps, towards 0.12 eV/Å. Atoms tagged 0 stayed where the potentials put them, and those tagged 2 moved as one body. The undoped stacks' and crystalline oxides' values were calculated beforehand in the DFT code, with the same PAW files. A threshold shift is the vacuum step of a blank, which is the same stack with a layer of HfO₂, less this stack's. The blank's layer has as many cations as this one. What HSE06 adds to the blank is taken from a blank with eight. No cell was tested for whether bonds still join the silica to the hafnia.", "check_against_measurements": "At this dose the method failed its check. With La, Al and Y, mean shifts from the blank were 0.37 V off, where predicting no shift gives 0.29, though the three came out in the measured order. From the stack with no layer, which wasn't the check's zero, they were 0.20 V off. The measured values were interpolated or scaled from other doses, and the other elements and quantities are unchecked at this one. No measured shift was compared for Ra. No measured shift was compared for Zr.", "limits": "There is no silicon channel, gate metal or fixed charge, and the layer was put at the interface by hand. The potentials have no explicit long-range electrostatics. PET-MAD's energies favour large dipoles more than r²SCAN's do, so it probably exaggerates differences between layers. The slab's free faces can set its gap. The melt's height is fixed by an assumed volume for each oxide, which the added thickness mostly repeats.", "note": "This is one small glass. Its step scatters from glass to glass by 0.6 to 1.2 V, depending on the layer, so only the mean of many is a prediction. A state's shares are as the DFT code divides it among the atoms, and another division would give other shares.", "zero_of_the_shifts": "The blank only adds HfO₂ to HfO₂, which should shift nothing, yet its vacuum step lies 0.41 ± 0.05 V from that of the stack with no layer, for an unknown cause. So the zero of these shifts is unsure by about that much, and those from the blank were mostly more negative than the measured ones.", "threshold_shift_of_all_cells_V": {"mean": -0.946, "standard_error": 0.072, "cells": 127, "mean_from_the_stack_with_no_layer": -0.534}, "r2SCAN": {"vacuum_step_hafnia_less_silica_eV": -1.71, "slab_gap_eV": 3.043, "highest_filled_state_shares": {"Si": 0.05, "O": 0.94, "Hf": 0.0, "Ra": 0.01, "Zr": 0.0}, "lowest_empty_state_shares": {"Si": 0.0, "O": 0.44, "Hf": 0.45, "Ra": 0.01, "Zr": 0.11}, "threshold_shift_V": 0.447, "largest_force_left_eV_per_angstrom": 0.112, "dopants": {"Ra": {"effective_coordination_number": 6.28, "oxygen_bond_angstrom": 2.846, "share_of_its_oxygens_on_Si": 0.28, "share_of_its_oxygens_on_Hf": 0.67}, "Zr": {"effective_coordination_number": 5.09, "oxygen_bond_angstrom": 2.07, "share_of_its_oxygens_on_Si": 0.25, "share_of_its_oxygens_on_Hf": 0.71}}, "Si_O_Si_bridges": 43, "oxygens_on_one_Si": 10, "O_O_bonds": 0}, "structure_from_the_learned_potentials": {"cell_angstrom": [10.5, 10.5, 31.0], "elements": "Si Si O O Si O Si O Si Si O O O O O O Si O O Si O O Si O O O O O Si O O O O Si O O Si Si O O Si O Si Si O O Si Si O O O O O O Si O O O O O O O Si O O Si O Si Si O O Si O O O Hf Hf O Hf Hf O Hf Hf O O O O O O Hf O O O O O O O O O Hf Hf O O O Hf Hf O O O Hf O O O O Hf O Hf O O Hf Hf O Hf Hf Hf Hf O O O O O Hf O Hf O O O O O Hf O O O Hf O O O Ra O O O O Zr Zr Ra O Zr O Ra O Ra O O O O Zr O O O Zr Ra Ra O Zr", "tags": "101011110001111000100001101100000001100111100011101010011100011000010001112212221112122122111221222121121112122221211122121121211122221121211122111111111111111111111111111111", "positions_angstrom": [[10.174, 2.939, 12.025], [3.743, 7.962, 6.061], [8.858, 6.813, 12.316], [6.683, 7.696, 7.956], [10.147, 6.033, 11.583], [1.273, 7.919, 9.339], [8.721, 9.442, 14.679], [2.739, 5.66, 9.155], [7.82, 4.75, 7.114], [2.595, 2.684, 7.39], [5.491, 1.182, 6.227], [2.575, 0.632, 13.785], [9.446, 9.271, 13.214], [8.733, 2.223, 12.291], [4.79, 8.642, 12.092], [7.615, 5.301, 8.632], [2.109, 6.927, 8.37], [10.08, 1.79, 8.227], [6.128, 6.966, 10.335], [6.416, 6.373, 8.84], [4.412, 10.348, 8.19], [3.906, 3.559, 7.71], [4.159, 0.345, 6.653], [7.408, 3.102, 14.344], [7.229, 8.784, 11.944], [9.396, 4.462, 6.951], [6.121, 3.039, 11.944], [4.515, 1.313, 10.61], [6.806, 7.455, 6.344], [1.114, 6.364, 7.238], [6.284, 1.548, 8.724], [2.072, 2.208, 8.827], [2.573, 7.153, 5.209], [4.028, 4.717, 8.831], [5.128, 5.672, 8.178], [0.183, 2.696, 10.543], [10.131, 7.806, 9.401], [6.64, 1.864, 7.158], [7.368, 5.939, 6.089], [4.624, 9.656, 15.159], [2.383, 2.22, 13.596], [0.94, 6.747, 12.166], [8.794, 8.394, 12.006], [9.496, 8.738, 6.416], [3.752, 9.564, 5.761], [1.523, 3.654, 6.717], [7.229, 2.341, 12.934], [0.683, 1.594, 9.44], [4.407, 3.999, 10.25], [0.493, 5.216, 5.021], [9.954, 4.542, 12.165], [6.892, 3.44, 6.881], [0.842, 2.543, 13.12], [9.544, 8.254, 7.977], [1.056, 6.641, 5.646], [9.906, 6.281, 9.966], [5.961, 9.682, 9.977], [0.915, 0.189, 10.08], [3.296, 7.754, 7.625], [2.926, 1.389, 6.5], [8.011, 1.134, 6.761], [9.513, 8.737, 10.598], [4.627, 2.804, 11.332], [10.473, 7.84, 5.464], [5.292, 7.533, 5.728], [9.605, 1.288, 6.733], [10.063, 10.273, 6.351], [5.26, 0.507, 9.395], [0.107, 3.94, 6.013], [7.954, 8.522, 5.874], [10.096, 2.412, 5.624], [5.953, 8.442, 10.974], [0.888, 0.24, 16.546], [7.384, 0.821, 17.663], [1.983, 4.067, 24.162], [8.702, 0.566, 25.544], [7.686, 2.343, 16.183], [4.701, 7.572, 23.968], [3.456, 0.568, 25.553], [6.117, 2.318, 24.443], [0.213, 6.405, 17.916], [2.874, 2.446, 19.547], [1.058, 2.319, 16.879], [9.953, 4.07, 23.958], [0.215, 4.121, 16.463], [9.952, 0.569, 23.962], [4.752, 2.322, 25.92], [6.156, 2.054, 22.274], [4.702, 0.572, 23.966], [0.869, 5.818, 24.444], [1.378, 5.703, 22.404], [1.195, 1.576, 18.872], [9.703, 3.712, 19.715], [9.95, 7.57, 23.959], [1.982, 7.57, 24.163], [3.651, 2.42, 21.525], [10.0, 2.321, 25.918], [7.56, 9.319, 25.967], [7.559, 5.814, 25.972], [6.677, 8.996, 19.613], [6.116, 9.318, 24.446], [1.996, 4.146, 20.414], [2.459, 3.57, 17.79], [2.309, 2.319, 25.979], [1.494, 7.767, 21.649], [1.921, 10.056, 18.59], [10.215, 6.75, 20.933], [2.31, 9.319, 25.978], [5.881, 9.32, 22.209], [3.454, 7.568, 25.555], [7.231, 0.568, 24.152], [4.702, 4.076, 23.968], [1.982, 0.568, 24.165], [7.767, 4.121, 17.091], [0.869, 2.318, 24.447], [0.76, 2.698, 22.267], [9.494, 4.675, 17.989], [6.515, 6.211, 22.349], [10.001, 9.315, 25.918], [8.705, 7.565, 25.545], [10.494, 4.374, 21.423], [7.558, 2.316, 25.967], [4.906, 0.669, 21.699], [4.901, 7.452, 21.819], [0.868, 9.318, 24.447], [9.765, 7.674, 19.151], [7.232, 4.068, 24.153], [2.544, 2.862, 15.137], [3.294, 0.946, 17.238], [5.6, 7.38, 19.948], [7.228, 7.566, 24.16], [3.454, 4.068, 25.554], [10.0, 5.816, 25.915], [8.705, 4.066, 25.543], [4.028, 5.619, 21.51], [3.29, 8.535, 21.677], [4.751, 5.819, 25.93], [1.48, 8.239, 19.715], [2.308, 5.819, 25.974], [2.962, 4.171, 22.217], [3.448, 0.403, 19.858], [4.731, 2.764, 18.708], [4.753, 9.321, 25.924], [6.114, 5.816, 24.451], [5.65, 2.043, 16.292], [9.504, 8.708, 15.886], [3.498, 2.814, 12.534], [2.045, 9.231, 11.771], [8.294, 8.447, 20.879], [2.582, 8.725, 17.28], [6.125, 0.411, 20.044], [9.55, 1.981, 17.184], [4.11, 3.317, 16.595], [2.613, 9.824, 15.513], [6.6, 4.106, 20.438], [4.591, 5.166, 16.597], [9.246, 10.38, 17.248], [8.153, 8.767, 18.249], [2.933, 6.317, 18.455], [8.678, 5.042, 21.905], [9.487, 0.71, 21.34], [8.337, 6.17, 18.81], [6.559, 0.862, 13.171], [7.265, 8.686, 14.587], [1.985, 8.409, 14.428], [5.27, 0.712, 17.987], [0.586, 9.295, 22.358], [8.555, 0.465, 15.21], [5.47, 9.243, 18.009], [5.769, 9.658, 13.636], [6.672, 6.865, 16.66], [0.567, 6.379, 14.867], [10.335, 9.79, 18.88], [8.475, 6.97, 22.227]]}, "structure_after_r2SCAN": {"cell_angstrom": [10.5, 10.5, 31.0], "elements": "Si Si O O Si O Si O Si Si O O O O O O Si O O Si O O Si O O O O O Si O O O O Si O O Si Si O O Si O Si Si O O Si Si O O O O O O Si O O O O O O O Si O O Si O Si Si O O Si O O O Hf Hf O Hf Hf O Hf Hf O O O O O O Hf O O O O O O O O O Hf Hf O O O Hf Hf O O O Hf O O O O Hf O Hf O O Hf Hf O Hf Hf Hf Hf O O O O O Hf O Hf O O O O O Hf O O O Hf O O O Ra O O O O Zr Zr Ra O Zr O Ra O Ra O O O O Zr O O O Zr Ra Ra O Zr", "tags": "101011110001111000100001101100000001100111100011101010011100011000010001112212221112122122111221222121121112122221211122121121211122221121211122111111111111111111111111111111", "positions_angstrom": [[10.19, 2.992, 11.992], [3.743, 7.962, 6.061], [9.017, 6.924, 12.401], [6.683, 7.696, 7.956], [10.204, 6.052, 11.589], [1.288, 7.931, 9.327], [8.842, 9.591, 14.617], [2.737, 5.654, 9.146], [7.82, 4.75, 7.114], [2.595, 2.684, 7.39], [5.491, 1.182, 6.227], [2.596, 0.709, 13.762], [9.531, 9.431, 13.136], [8.767, 2.221, 12.198], [4.844, 8.64, 12.098], [7.615, 5.301, 8.632], [2.109, 6.927, 8.37], [10.08, 1.79, 8.227], [6.153, 6.967, 10.339], [6.416, 6.373, 8.84], [4.412, 10.348, 8.19], [3.906, 3.559, 7.71], [4.159, 0.345, 6.653], [7.551, 3.164, 14.276], [7.293, 8.797, 11.92], [9.396, 4.462, 6.951], [6.148, 3.076, 11.94], [4.55, 1.319, 10.616], [6.806, 7.455, 6.344], [1.114, 6.364, 7.238], [6.284, 1.548, 8.724], [2.072, 2.208, 8.827], [2.573, 7.153, 5.209], [4.028, 4.717, 8.831], [5.128, 5.672, 8.178], [0.222, 2.787, 10.51], [10.15, 7.82, 9.398], [6.64, 1.864, 7.158], [7.368, 5.939, 6.089], [4.74, 9.758, 15.151], [2.404, 2.289, 13.565], [1.073, 6.652, 12.104], [8.872, 8.479, 11.996], [9.496, 8.738, 6.416], [3.752, 9.564, 5.761], [1.523, 3.654, 6.717], [7.294, 2.378, 12.894], [0.675, 1.632, 9.449], [4.439, 4.008, 10.236], [0.493, 5.216, 5.021], [9.889, 4.576, 12.155], [6.892, 3.44, 6.881], [0.863, 2.622, 13.091], [9.544, 8.254, 7.977], [1.056, 6.641, 5.646], [9.894, 6.312, 9.983], [5.98, 9.672, 9.964], [0.873, 0.234, 10.104], [3.296, 7.754, 7.625], [2.926, 1.389, 6.5], [8.011, 1.134, 6.761], [9.554, 8.778, 10.569], [4.66, 2.819, 11.323], [10.473, 7.84, 5.464], [5.292, 7.533, 5.728], [9.605, 1.288, 6.733], [10.063, 10.273, 6.351], [5.273, 0.5, 9.4], [0.107, 3.94, 6.013], [7.954, 8.522, 5.874], [10.096, 2.412, 5.624], [5.999, 8.446, 10.984], [1.047, 0.378, 16.526], [7.541, 0.91, 17.556], [2.215, 4.243, 24.12], [8.935, 0.742, 25.502], [7.848, 2.468, 16.134], [4.933, 7.747, 23.926], [3.688, 0.744, 25.511], [6.349, 2.493, 24.401], [0.341, 6.527, 17.874], [3.069, 2.608, 19.481], [1.195, 2.46, 16.842], [10.186, 4.246, 23.915], [0.316, 4.232, 16.444], [10.184, 0.745, 23.919], [4.984, 2.497, 25.878], [6.409, 2.227, 22.241], [4.934, 0.748, 23.923], [1.102, 5.994, 24.401], [1.585, 5.868, 22.372], [1.379, 1.721, 18.85], [9.858, 3.828, 19.726], [10.183, 7.745, 23.916], [2.214, 7.746, 24.121], [3.919, 2.619, 21.45], [10.232, 2.496, 25.876], [7.792, 9.495, 25.925], [7.791, 5.99, 25.93], [6.878, 9.159, 19.516], [6.349, 9.494, 24.403], [2.202, 4.326, 20.355], [2.62, 3.71, 17.73], [2.541, 2.494, 25.937], [1.691, 7.921, 21.601], [2.088, 10.206, 18.57], [10.409, 6.88, 20.898], [2.542, 9.494, 25.936], [6.07, 9.494, 22.188], [3.686, 7.744, 25.513], [7.464, 0.744, 24.11], [4.934, 4.251, 23.926], [2.214, 0.744, 24.123], [7.922, 4.256, 17.057], [1.101, 2.494, 24.405], [1.032, 2.898, 22.245], [9.621, 4.8, 17.992], [6.726, 6.398, 22.312], [10.233, 9.49, 25.876], [8.938, 7.74, 25.502], [10.684, 4.546, 21.388], [7.79, 2.491, 25.924], [5.164, 0.865, 21.634], [5.118, 7.618, 21.75], [1.1, 9.493, 24.404], [9.94, 7.804, 19.104], [7.464, 4.244, 24.111], [2.609, 2.964, 15.081], [3.47, 1.11, 17.195], [5.807, 7.538, 19.885], [7.46, 7.742, 24.118], [3.686, 4.244, 25.512], [10.233, 5.991, 25.873], [8.937, 4.241, 25.5], [4.238, 5.784, 21.481], [3.487, 8.658, 21.615], [4.984, 5.995, 25.887], [1.636, 8.383, 19.68], [2.541, 5.994, 25.932], [3.16, 4.324, 22.15], [3.631, 0.571, 19.824], [4.917, 2.926, 18.646], [4.986, 9.496, 25.882], [6.347, 5.992, 24.409], [5.814, 2.189, 16.235], [9.666, 8.845, 15.789], [3.516, 2.871, 12.496], [2.052, 9.235, 11.79], [8.498, 8.611, 20.814], [2.748, 8.894, 17.28], [6.339, 0.573, 19.983], [9.695, 2.085, 17.151], [4.245, 3.438, 16.51], [2.724, 9.911, 15.478], [6.768, 4.356, 20.404], [4.71, 5.276, 16.491], [9.421, 10.485, 17.18], [8.34, 8.856, 18.156], [3.096, 6.456, 18.393], [8.891, 5.215, 21.92], [9.763, 0.878, 21.241], [8.497, 6.285, 18.867], [6.628, 0.91, 13.158], [7.387, 8.833, 14.568], [2.128, 8.467, 14.438], [5.441, 0.873, 17.923], [0.822, 9.461, 22.321], [8.723, 0.614, 15.147], [5.654, 9.406, 17.962], [5.842, 9.7, 13.615], [6.79, 7.011, 16.615], [0.655, 6.448, 14.797], [10.49, 9.935, 18.842], [8.679, 7.148, 22.173]]}, "run_times": ["melt and quench of 2 cells with the learned potential PET-MAD, 64 runs (174 atoms): 2,303 to 6,166 s each on 4 vCPUs (AMD EPYC, Intel Xeon).", "r²SCAN relaxation, 127 runs (174 atoms): 258 to 2,136 s each on 16 vCPUs (AMD EPYC, Intel Xeon).", "HSE06 single point, 4 runs (174 atoms): 678 to 1,135 s each on 16 vCPUs (AMD EPYC)."]}